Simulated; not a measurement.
{"formula": "Yb2Ti2O7", "space_group": "Fd-3m", "property": "lattice thermal conductivity", "of": {"temperature_K": 300}, "method": {"name": "the phonons' Boltzmann equation with three-phonon, four-phonon and isotope scattering but none by spins, and wave-like tunnelling between branches, on forces from r²SCAN", "program": "The DFT code, phono3py 4.13 and FourPhonon 1.3, with our own scripts for the force constants", "known_error": "In our tests near 300 K, some in PBEsol, crystals that were too anharmonic for this method or had imaginary modes came out at 0.3 to 4 times the measured value."}, "notes": ["The forces are those of the ferromagnetic state that was calculated, at 0 K. Heat that the spins carry is left out, and so is their scattering of phonons. That scattering would lower the lattice's part, above all where the spins are disordered. In our test at 300 K, MnF₂, MnO and MnTe, and NiO and Fe₂O₃ with a U, came out at 0.7 to 1.4 times their measured conductivities, but Cr₂O₃ at 3.4 times.", "Wavevectors q are in the reciprocal axes of the conventional cell.", "The values leave out spin–orbit coupling.", "The remaining notes are on the crystal's structure and ground state.", "r²SCAN binds trivalent Yb too weakly, by about 0.6 eV for each Yb atom beyond its usual error, and divalent YbCl₂ by 0.4, in our tests against measurement. It also puts Yb's filled 4f levels too high, which narrows the gap of a compound of divalent Yb or closes it.", "Beside the open 4f shell of trivalent Ce, Eu or Yb, the gap in r²SCAN usually opens at the 4f levels, and was 4 to 8 times too narrow in our tests on five oxides.", "With spin–orbit coupling a gap in r²SCAN is usually too narrow, so it needn't be nearer the real one than the gap without.", "r²SCAN can choose the wrong magnetic order, or give one to a crystal that really has none."], "caution": "Some of these results are doubtful; see the notes after them.", "values": {"conductivity_W_per_m_K": null}, "structure": {"origin_choice": 2, "cell": {"a": 10.016}, "sites": [["Yb", "16c", 0, 0, 0], ["Ti", "16d", 0.5, 0.5, 0.5], ["O", "8a", 0.125, 0.125, 0.125], ["O", "48f", 0.4185, 0.125, 0.125]], "relaxed_in": "r²SCAN", "starting_structure": "a measured one from the Crystallography Open Database"}, "ground_state": {"method": "r²SCAN", "program": "dft", "energy_above_hull_meV_per_atom": 0, "magnetic_order": "ferromagnetic", "kind_of_order_is_decided_in_this_method": false}, "notes_on_the_results": {"notes": ["The conductivity isn't settled, since at 300 K the calculated widths of its phonons are on average 10.4% of their frequencies, and we trust this perturbation theory only up to 8%. The fitted force constants give no imaginary phonon.", "The solution itself came to 2.24 W/(m K), as a mean over directions. That and the figures below may be far off, and count as no values. In our tests, crystals that were too anharmonic mostly came out at 0.4 to 0.9 times their measured conductivities, but CuI at 4 times. The force constants were fitted to the forces in 32 randomly displaced supercells, with Born charges found by perturbation theory with PBEsol+U, on the crystal as relaxed in that, with a U of 5.4 eV on Yb.", "The heat capacity is 2.84 MJ/(m³ K). In displacements as large as classical thermal motion's, the cubic forces are 14% of the harmonic ones. The strongest bonds set that figure, which says little of a loosely held atom. Over all the modes, most of which carry little heat, the phonons' widths are on average 10.4% of their frequencies. Four-phonon collisions make 19% of the scattering of those that carry the heat.", "Half of the heat is carried by phonons below 125 cm⁻¹, and nine tenths below 364, in a spectrum that reaches 813. Half is carried by free paths of over 1.4 nm, in modes that hold 2.8% of the heat capacity. Half is carried by phonons that are faster than 3.1 km/s, and half by those that live longer than 0.35 ps. These medians follow whichever modes still carry the heat, so more scattering can raise them.", "By frequency, in steps of 50 cm⁻¹ from zero, the shares of the heat are 23, 14, 25, 13, 7, 4, 5, 3, 3 and 3%, with 2% above 500. By branch, counted from the lowest at each wavevector, the first 6 carry 12, 11, 1, 3, 1 and 6%, and the other 60 together 66%.", "These are the 8 modes with the largest shares of the heat on this mesh of 343 wavevectors, each with its number of equivalent wavevectors, its frequency, speed and lifetime, and their joint share: branch 2 at q = (1/7, 1/7, 1/7), ×8, 30 cm⁻¹, 3.1 km/s, 10 ps, 7.5%; branch 1 at q = (1/7, 1/7, 1/7), ×8, 30 cm⁻¹, 3.1 km/s, 10 ps, 7.5%; branch 6 at q = (2/7, 0, 0), ×6, 59 cm⁻¹, 4.6 km/s, 4.7 ps, 5.2%; branch 1 at q = (2/7, 0, 0), ×6, 32 cm⁻¹, 2.8 km/s, 5.1 ps, 2.2%; branch 2 at q = (2/7, 0, 0), ×6, 32 cm⁻¹, 2.8 km/s, 5.1 ps, 2.2%; branch 12 at q = (3/7, 3/7, 1/7), ×24, 124 cm⁻¹, 6.6 km/s, 0.31 ps, 1.8%; branch 1 at q = (2/7, 2/7, 0), ×12, 44 cm⁻¹, 2.5 km/s, 3.1 ps, 1.8%; branch 4 at q = (1/7, 1/7, 1/7), ×8, 51 cm⁻¹, 5.2 km/s, 0.86 ps, 1.7%. The modes nearest Γ also stand for the longer waves that the mesh misses, so their shares, and those of the lowest frequencies, depend on the mesh. The four-phonon rates are sampled at random, so the lifetime and share of a mode that is scattered mostly that way can be far off.", "It would be 15% higher without four-phonon scattering, the same with one isotope of each element, and the same by relaxation times, which treat every collision as resisting the flow. Tunnelling between modes gives 58% of it, or 1.3 W/(m K), which is left out of the shares of the heat above. Our own correction for the longest sound waves, which phono3py's mesh samples poorly, gives 4% of the conductivity. In grains of 100 nm, whose walls scatter every phonon, it is 2.17 W/(m K), or 97% as much. That includes 1.3 W/(m K) of tunnelling, which was calculated again with the walls' scattering added to the modes' widths. Of the heat in those grains, tunnelling aside, half is carried below 126 cm⁻¹ and nine tenths below 375, and the lowest three branches carry 21%. Tunnelling isn't calculated again for the mean values without four-phonon scattering and with one isotope of each element, but is held at 1.3 W/(m K).", "By the fitted force constants, the lowest optical mode at Γ is 49 cm⁻¹, with 96% of its kinetic energy on Yb; and the lowest mode of the waves that double the cell, at L, is 51 cm⁻¹, moving the atoms mostly across the wavevector, with 100% of its kinetic energy on Yb. A mode can be low because its atoms are heavy, so these shares needn't show which atom is held most loosely.", "At 300 K its phonons are strongly damped. Heat then also shifts their frequencies, which is left out, and can change the value by a third or more.", "Its harmonic spectrum, by frozen waves, isn't settled, since shifts of the atoms by about 0.003 Å changed the energy or the moments by more than harmonic forces allow. So its stability isn't known, and the same may have spoilt the numbers here.", "The remaining notes are on the crystal's structure and ground state.", "The magnetic order is undecided, since the lowest states are too close to rank with confidence.", "The gap depends on the order: in r²SCAN and on the same k-points, another state, with opposed spins and no net moment, has a gap that is 0.08 eV wider."]}, "run_times": {"this_property": ["Drawing of randomly displaced supercells: 2 s on 4 vCPUs (Intel Xeon).", "r²SCAN single point, 36 runs (spin-polarised): from 32 s (66 atoms, 9 k-points) to 3.0 min (110 atoms, 16 k-points) on 16 vCPUs (AMD EPYC), summing to 48 min.", "PBEsol+U single point, 5 runs (22 atoms, spin-polarised): from 11 s (3×3×3 k-mesh, light settings) to 43 s (6×6×6 k-mesh) on 4 vCPUs (AMD EPYC), summing to 2.2 min.", "PBEsol+U search for the lowest filling of the orbitals, 2 runs (22 atoms, 2×2×2 k-mesh, spin-polarised, light settings): 10 to 72 s each on 4 vCPUs (AMD EPYC).", "PBEsol+U relaxation (22 atoms, 4×4×4 k-mesh, spin-polarised, 5 steps): 86 s on 4 vCPUs (AMD EPYC).", "PBEsol+U single point with band energies (22 atoms, 6×6×6 k-mesh, bands at 20 k-points, spin-polarised): 22 s on 16 vCPUs (AMD EPYC).", "PBEsol+U single point with band energies (22 atoms, 6×6×6 k-mesh, bands at 5 k-points, spin-polarised): 56 s on 4 vCPUs (AMD EPYC).", "PBEsol+U DFPT permittivity and Born charges with their ground state (22 atoms, 5×5×5 k-mesh, 6×6×6 k-mesh for the field's response in a reduced basis, spin-polarised): 4.1 min on 16 vCPUs (AMD EPYC).", "phono3py and FourPhonon, phonon Boltzmann transport with three-phonon scattering and randomly sampled four-phonon processes, after a fit of force constants to given forces (22 atoms, 343 three-phonon q-points): 1.8 min on 16 vCPUs (AMD EPYC).", "Together these used 15 vCPU-hours."]}}